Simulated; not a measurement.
{"material": "AlN with Mg on 16.7% of the cation sites and Ta on 8.33% of the cation sites, as a (0001) film at +2% biaxial strain", "series": ["AlN with 8 Mg on cation sites and 4 Ta on cation sites, in a cell of 48 formula units, as a film: the strain changes", "AlN with 2n Mg on cation sites and n Ta on cation sites, in a cell of 48 formula units, as a film at +2% strain: the number n changes"], "method": "Plane-wave PAW DFT in our DFT code, with static nuclei, in a neutral periodic cell of 48 formula units, Al36Mg8Ta4N48. Structures were searched with the learned potential PET-MAD, which also proposed the steps, and relaxed on r²SCAN+rVV10's forces at the k-point (¼, ¼, ¼). Values in r²SCAN, PBEsol and LDA are each relaxed again in that functional, on its own lattice, and HSE06's are single points on the r²SCAN+rVV10 structures. Energies, gaps and charges are taken on four k-points that include Γ, after a search for lower electronic states, which also tries spin in the main method, and in the others if the gap is narrow. A gap is between the last filled and the first empty level there, a defect's included. The smooth cutoff is centred at 570 eV, or 510 eV in HSE06. The film is a bulk cell with no surfaces, whose plane is held at this strain from the same composition's stress-free wurtzite phase (positive is tensile). Its height is free. The cations are in one fixed quasi-random arrangement. Coordinations are Hoppe's effective ones, with their weighted bond lengths. The layered structure is the wurtzite's own cell, relaxed with each column's mean buckling held at zero, so it needn't be a minimum. Two cells' levels are lined up by the mean electrostatic potential at their N atoms. There is no vibrational, surface or interface energy.", "known_errors": ["The checks against measurements give mean differences, for r²SCAN+rVV10 unless another method is named. Our marks were set beforehand. A value's is in brackets, and changes between compositions or stresses have to be within 50% of their size, with 80% going the right way.", "The lattice constant a, against AlScN and GaScN films: 0.8% off on 13 values (mark 1%); the changes are 31% off; 9 of 9 go the right way. This met our marks.", "The ratio c/a, against AlScN, AlBN, GaScN and ZnMgO films: 0.9% off on 20 values (mark 1.5%); the changes are 33% off; 12 of 12 go the right way. This met our marks.", "The HSE06 gap, against AlScN, AlBN, AlYN and ZnMgO films: 12% off on 13 values (mark 10%); the changes are 39% off; 7 of 8 go the right way. This missed our marks.", "The dopant's share past which rock salt is lower than wurtzite, against where it first appears in films: 33% off on 4 values (mark 25%). This missed our marks. It's 49% against 35 to 40% in AlScN, 37% against 58% in ZnMgO, and 19% against 30% in AlCrN.", "Other dopants weren't checked, nor the effects of vacancies or strain.", "VASP's r²SCAN+rVV10 differs by 1% on 7 energies (of 339 meV per formula unit on average).", "In undoped crystals, on 33 energies (of 350 meV per formula unit on average), the differences from the RPA are 3% for r²SCAN+rVV10, 5% for r²SCAN, 9% for PBEsol, 6% for LDA and 4% for HSE06.", "A doped cell's stress-free phases are searched twice, the second time harder. So a lower form may remain.", "Another quasi-random arrangement of the dopants changed 36 energies between phases by 5% on average, and 27 meV per formula unit at most."], "energy_over_the_wurtzite_phase_meV_per_formula_unit": {"layered hexagonal (held flat)": {"r²SCAN+rVV10": 181.0, "r²SCAN": 190.7, "PBEsol": 151.9, "LDA": 146.4, "HSE06": 184.0, "methods_agree_on_the_sign": "yes"}}, "lowest_of_these": {"r²SCAN+rVV10": "wurtzite", "r²SCAN": "wurtzite", "PBEsol": "wurtzite", "LDA": "wurtzite", "HSE06": "wurtzite"}, "changes": {"from": "AlN with Mg on 16.7% of the cation sites and Ta on 8.33% of the cation sites, as a (0001) film at 0% biaxial strain", "the layered hexagonal (held flat) phase's energy over the wurtzite phase's, in meV per formula unit": {"r²SCAN+rVV10": -136.0, "r²SCAN": -134.0, "PBEsol": -130.6, "LDA": -135.5, "HSE06": -134.0, "methods_agree_on_the_sign": "yes"}, "the wurtzite phase's gap, in eV": {"r²SCAN+rVV10": 0.17, "r²SCAN": 0.18, "PBEsol": 0.16, "LDA": 0.13, "HSE06": 0.16, "methods_agree_on_the_sign": "yes"}, "the wurtzite phase's last filled and first empty levels, in eV": {"HSE06": [-0.04, 0.13]}}, "phases": {"wurtzite": {"search": "PET-MAD relaxed 17 starts, of which 17 kept this phase, and r²SCAN+rVV10 refined 1.", "r²SCAN+rVV10": {"a_A": 3.243, "c_A": 4.937, "c_over_a": 1.522, "mean_u": 0.3923, "least_and_most_buckling_of_a_column_A": [0.33, 0.63], "volume_per_cation_site_A3": 22.49, "by_element": {"Al": {"coordination": 3.9, "bond_A": 1.91, "bader_charge_e": 2.49}, "Mg": {"coordination": 3.9, "bond_A": 2.07, "bader_charge_e": 1.7}, "Ta": {"coordination": 3.9, "bond_A": 1.954, "bader_charge_e": 2.51}, "N": {"coordination": 3.8, "bond_A": 1.933, "bader_charge_e": -2.36}}, "mean_stress_in_the_plane_GPa": 7.0}, "r²SCAN": {"a_A": 3.247, "c_A": 4.949}, "PBEsol": {"a_A": 3.252, "c_A": 4.936}, "LDA": {"a_A": 3.227, "c_A": 4.889}, "gap_eV": {"r²SCAN+rVV10": 2.51, "r²SCAN": 2.53, "PBEsol": 2.15, "LDA": 2.11, "HSE06": 3.33}}, "layered hexagonal (held flat)": {"r²SCAN+rVV10": {"a_A": 3.243, "c_A": 4.335, "c_over_a": 1.337, "mean_u": 0.5, "least_and_most_buckling_of_a_column_A": [0.0, 0.0], "volume_per_cation_site_A3": 19.75, "by_element": {"Al": {"coordination": 4.0, "bond_A": 1.888, "bader_charge_e": 2.52}, "Mg": {"coordination": 4.4, "bond_A": 2.02, "bader_charge_e": 1.7}, "Ta": {"coordination": 4.4, "bond_A": 1.969, "bader_charge_e": 2.54}, "N": {"coordination": 4.1, "bond_A": 1.913, "bader_charge_e": -2.39}}, "mean_stress_in_the_plane_GPa": -18.0}, "r²SCAN": {"a_A": 3.247, "c_A": 4.346}, "PBEsol": {"a_A": 3.252, "c_A": 4.337}, "LDA": {"a_A": 3.227, "c_A": 4.293}, "gap_eV": {"r²SCAN+rVV10": 0.86, "r²SCAN": 0.87, "PBEsol": 0.59, "LDA": 0.53, "HSE06": 1.58}, "last_filled_and_first_empty_levels'_shifts_from_the_wurtzite_phase_eV": {"HSE06": [0.94, -0.81]}}}, "r²SCAN+rVV10_structure_of_the_wurtzite_phase": {"cell_A": [[9.73, 0.0, 0.0], [0.0, 11.235, 0.0], [0.0, 0.0, 9.874]], "fractional_positions": {"Al": "0.9995 0.0014 0.9989; 0.1607 0.2504 0.0007; 0.9970 0.1645 0.2491; 0.1566 0.4116 0.2523; 0.9972 0.0015 0.5010; 0.1574 0.2530 0.4945; 0.9923 0.1672 0.7528; 0.1559 0.4177 0.7546; 0.9975 0.5001 0.0012; 0.0022 0.6617 0.2543; 0.1626 0.9248 0.2559; 0.9949 0.4956 0.5023; 0.1551 0.7556 0.4990; 0.9912 0.6619 0.7520; 0.1592 0.9233 0.7571; 0.3323 0.1703 0.2611; 0.5036 0.4073 0.2552; 0.5065 0.2490 0.4916; 0.3341 0.4912 0.9996; 0.5062 0.7536 0.9904; 0.5033 0.9305 0.2581; 0.5075 0.7556 0.5009; 0.5065 0.9197 0.7530; 0.8313 0.2465 0.0013; 0.6697 0.1628 0.2524; 0.6719 0.9991 0.5004; 0.8337 0.2502 0.4998; 0.6749 0.1643 0.7523; 0.8347 0.4154 0.7522; 0.6665 0.4979 0.9938; 0.8406 0.7521 0.9927; 0.8355 0.9249 0.2525; 0.6741 0.4922 0.5072; 0.8397 0.7547 0.5029; 0.6776 0.6652 0.7549; 0.8362 0.9181 0.7538", "Mg": "0.1539 0.7556 0.9939; 0.3324 0.9998 0.0011; 0.5056 0.2511 0.0011; 0.3318 0.9979 0.4853; 0.5069 0.4158 0.7513; 0.3308 0.4891 0.4939; 0.6703 0.9999 0.9966; 0.8390 0.4099 0.2470", "Ta": "0.3309 0.1664 0.7365; 0.3292 0.6679 0.2486; 0.3320 0.6670 0.7509; 0.6712 0.6686 0.2419", "N": "0.0001 0.0003 0.1944; 0.1655 0.2485 0.1944; 0.9978 0.1646 0.4432; 0.1495 0.4125 0.4406; 0.9978 0.0038 0.6931; 0.1556 0.2552 0.6912; 0.9993 0.1690 0.9440; 0.1644 0.4168 0.9468; 0.0115 0.5073 0.1907; 0.1640 0.7522 0.2068; 0.9976 0.6644 0.4471; 0.1491 0.9116 0.4449; 0.9986 0.5000 0.6962; 0.1601 0.7512 0.6966; 0.9875 0.6576 0.9394; 0.1553 0.9248 0.9411; 0.3326 0.0028 0.2189; 0.5002 0.2456 0.2128; 0.3291 0.1825 0.4554; 0.5159 0.4141 0.4461; 0.3332 0.9936 0.7014; 0.5065 0.2384 0.6881; 0.3209 0.1775 0.9285; 0.5003 0.4287 0.9571; 0.3309 0.4965 0.2028; 0.4980 0.7562 0.1913; 0.3340 0.6803 0.4445; 0.5159 0.9099 0.4462; 0.3173 0.5050 0.7031; 0.5079 0.7455 0.6928; 0.3412 0.6606 0.9482; 0.4999 0.9053 0.9372; 0.6686 0.9977 0.2069; 0.8332 0.2360 0.1922; 0.6712 0.1634 0.4476; 0.8337 0.4152 0.4545; 0.6711 0.9975 0.6945; 0.8349 0.2513 0.6929; 0.6780 0.1714 0.9363; 0.8336 0.4158 0.9489; 0.6573 0.5059 0.1926; 0.8424 0.7512 0.1940; 0.6699 0.6661 0.4397; 0.8359 0.9151 0.4452; 0.6812 0.5085 0.6966; 0.8339 0.7518 0.6933; 0.6707 0.6684 0.9523; 0.8468 0.9098 0.9422"}}, "run_times": ["one phase's search with PET-MAD, and its r²SCAN+rVV10 relaxations in our DFT code, 2 runs (96 atoms): 186 to 250 s each on 8 vCPUs (AMD EPYC).", "one phase's r²SCAN+rVV10 relaxations in our DFT code as a clamped film, with starts and steps from PET-MAD (96 atoms): 199 s on 8 vCPUs (Intel Xeon).", "one route's r²SCAN+rVV10 relaxations and elastic bands in our DFT code, with starts and steps from PET-MAD (96 atoms): 3,430 s on 8 vCPUs (Intel Xeon).", "r²SCAN+rVV10 single points in our DFT code, with a search for lower electronic states and Bader charges (96 atoms): 561 s on 8 vCPUs (AMD EPYC 9755).", "the phases, bands and saddle relaxed again in r²SCAN, in our DFT code, with steps from PET-MAD (96 atoms): 1,118 s on 8 vCPUs (Intel Xeon).", "r²SCAN single points in our DFT code, with a search for lower electronic states (96 atoms): 305 s on 8 vCPUs (Intel Xeon).", "the phases, bands and saddle relaxed again in PBEsol, in our DFT code, with steps from PET-MAD (96 atoms): 623 s on 8 vCPUs (AMD EPYC).", "PBEsol single points in our DFT code, with a search for lower electronic states (96 atoms): 294 s on 8 vCPUs (Intel Xeon).", "the phases, bands and saddle relaxed again in LDA, in our DFT code, with steps from PET-MAD (96 atoms): 410 s on 8 vCPUs (AMD EPYC).", "LDA single points in our DFT code, with a search for lower electronic states (96 atoms): 142 s on 8 vCPUs (AMD EPYC).", "HSE06 single points in our DFT code, with a search for lower electronic states (96 atoms): 56 s on one H100."]}